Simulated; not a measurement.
{"title": "Ligand's swap with surface hydrogen, on Si(100)-(2×1), with one H on each dimer atom: Ti(NMe₂)₄ swaps NMe₂ for the hydrogen of Si–H", "sort": "ligand's swap with surface hydrogen", "process": "Steps of this sort occur in area-selective deposition. These molecules and this surface are one of many combinations that were calculated for comparison, and need not be a working process.", "equation": "Si–H* + Ti(NMe₂)₄ → Si–NMe₂* + TiH(NMe₂)₃", "notation": "A star marks what is bound to the surface. NMe₂ is dimethylamido.", "surface": "Si(100)-(2×1), with one H on each dimer atom", "molecules": ["Ti(NMe₂)₄, tetrakis(dimethylamido)titanium (TDMAT)"], "series": [{"series": "on several surfaces: Ti(NMe₂)₄ swaps NMe₂ for the hydrogen of X–H", "what_changes": "the surface", "here": "Si(100)-(2×1), with one H on each dimer atom"}, {"series": "on Si(100)-(2×1), with one H on each dimer atom: M(NMe₂)₄ swaps NMe₂ for the hydrogen of Si–H", "what_changes": "the central atom M", "here": "Ti"}, {"series": "on Si(100)-(2×1), with one H on each dimer atom: TiL₄ swaps L for the hydrogen of Si–H", "what_changes": "the ligand L", "here": "NMe₂"}], "method": {"slab": "The slab was cut from the bulk crystal, with 7 atomic layers and an H-capped back. The lowest 2 layers and their H are held. The cell has r²SCAN+rVV10's own lattice constants. This is the flat monohydride, whereas a wafer that was last cleaned in HF is rougher and richer in H. For this record DFT relaxed all but the 32 held atoms of the slab's 80 (Si₅₆H₂₄), in a periodic cell of 10.87 by 10.87 Å at 90° (1.18 nm²) that is 30 Å high. Any DFT that went into making the slab beforehand, as for its lattice constants, was done in our DFT code, another plane-wave PAW code.", "dft": "Plane-wave PAW DFT in VASP 6.6.1, with a cutoff of 500 eV, a 2×2 mesh of k-points shifted from Γ by 0.5 and 0.5 of a step, Gaussian smearing of 0.01 eV and a dipole correction. Each gas is one molecule in a box, at the same cutoff. The PAW datasets are VASP's C_GW_new, H_GW, N_GW_new, Si and Ti_sv_GW, whose projectors are applied in real space on slabs. Structures were converged on r²SCAN+rVV10's own forces, to 0.03 eV/Å unless a doubt says otherwise, by our optimiser, in which a learned potential only chooses the next point. Each energy is then a single point from a fresh start, with its total moment held at a whole number. Where a closed shell on a slab had orbitals that polarise easily, or a narrow gap, a start with opposed moments was tried too, and a triplet if that won, if the gap was narrow or, in r²SCAN+rVV10, if one atom had filled and empty levels close together. A molecule with a small gap was tried at other total moments. Other methods began from r²SCAN+rVV10's moments, and on a slab kept an open shell's total. The lowest state is given, and that search can miss a lower one. The values in HSE06-D3(BJ), rev-vdW-DF2 and RPBE are such single points on r²SCAN+rVV10's structures, and not those methods' own minima or saddles. RPBE has no dispersion term, so can put a state that dispersion binds, as it does a large adsorbed molecule, far too high. Short launches in RPBE start each run, seed its spins, and print the charges of r²SCAN+rVV10's orbitals, which they then hold still. Their energies and forces, of which VASP can warn, aren't used.", "search": "Paths were searched with the potential PET-MAD (PET-MAD-S 1.6, learned from r²SCAN without spin), with D3(BJ) added. From 2 choices of reacting atoms it relaxed 211 poses with the bonds half made, tried to climb from 23 of them to saddles, and drove the bonds from 20 other starts, and found 13 paths, repeats included. A second learned potential made 78 further searches for saddles and relaxed 200 poses of the adsorbed gas. 4 of the lowest paths were then tried in DFT. The record gives one that runs downhill from the gas if there is one, and otherwise the lowest, preferring those without side reactions. Each saddle has a negative curvature in DFT, and was followed down on both sides. A lower path, or another reaction altogether, may exist. Any barrier between the gas and the path's start wasn't searched for in DFT.", "clusters": "A value “on a cluster” is the slab's in HSE06-D3(BJ), plus the named method's less HSE06-D3(BJ)'s on C8H34N4Si4Ti, which is cut from each structure around the reacting atoms, with H on its 8 cut bonds. A gas is its own cluster. Those runs are PySCF's, all-electron and scalar-relativistic (X2C), with density fitting and no counterpoise correction. The functionals are in x2c-TZVPPall with added diffuse functions, and the VV10 and rVV10 terms are evaluated on densities that were converged without them. Whatever the cluster leaves out, such as most of a molecule's binding by dispersion, stays the hybrid's. As a test of the cut, the change from r²SCAN+rVV10 to HSE06-D3(BJ) in the barrier differs by 0.05 eV between cluster and slab, or 5% of that value. In six other cases, ωB97M-V's values on a cluster lay a mean 0.07 eV (6%) from its values on the whole slab in our DFT code, mostly binding more, and 0.19 eV (25%) for one adsorption.", "zero_point_terms": "They are harmonic, from the vibrations of 19 atoms at and around the reacting bonds, with all the others held. Each is for r²SCAN+rVV10's own states, and needn't suit a method whose value is between others. None is given for a value whose free molecule isn't wholly among those atoms. DFT's are from central differences of 0.03 Å, which soften the turning of an X–H, so that a free H₂'s or HF's reads up to about 200i cm⁻¹. "}, "known_errors": ["This sort of step hasn't been checked against measurements. Where 17 of our saddles' energies from the gas were set against experiments, mostly for small molecules on silicon and metals, r²SCAN+rVV10 was off by 0.38 eV on average (70% of their mean size), and too low in 16. On the same structures the error was 0.30 eV (55%) in rev-vdW-DF2, 0.28 eV (51%) in RPBE. These checks, and any counts of repeated searches, are from calculations in our DFT code, another code. On our DFT code's structures for 81 cases, VASP's barriers and energies differed from that code's by a mean 0.016 eV in r²SCAN+rVV10 (1.4% of their mean size), by 0.009 eV or less in HSE06-D3(BJ) and RPBE (under 1%), and by 0.031 eV in rev-vdW-DF2 (3%). In the 38 quickest of 64 cases that were repeated whole, r²SCAN+rVV10's values differed by a median 0.013 eV (1%). But three of those searches ended with another path or site, and had values up to fourfold, or 1.5 eV, apart.", "In 97 random steps of this kind, searched with one potential, a second search with twice the tries found a path more than 0.1 eV lower, or one with no barrier, in 16, where barriers averaged 0.9 eV. Three slower ones hadn't ended, and neither search can find a mechanism that wasn't among its routes.", "In our DFT code, a finer k-mesh moved barriers and reaction energies by under 0.01 eV on average (under 1%), and by 0.17 eV at most.", "Energies are electronic ones, extrapolated to no smearing, with no zero-point, thermal or entropy terms and no spin–orbit coupling. They hold for this slab and coverage, and the slab's size wasn't varied for this case."], "reacting_bonds": {"site_and_mechanism": "at a SiH bonded to three Si", "bonds_to_form": ["Si55–N92", "Ti81–H79"], "bonds_to_break": ["Si55–H79"], "bonds_free_to_break_or_stay": ["Ti81–N92"]}, "outcome": "Two saddles were found on the path. The path's largest rise is from the adsorbed complex to the products apart.", "values": [{"quantity": "barrier", "definition": "The energy of saddle 1 less that of the adsorbed complex. It's the path's largest rise from a minimum to a later saddle. The path itself starts 0.08 eV above the latter, and no barrier between those two was calculated. In RPBE, another of the path's saddles or minima gives a larger value, which is the one given.", "eV": {"r²SCAN+rVV10": 0.93, "HSE06-D3(BJ)": 0.96, "rev-vdW-DF2": 0.9, "RPBE": 1.81, "ωB97M-V on a cluster": 0.97}, "agreement": "The slab's 3 methods with dispersion span 0.06 eV, or 6% of r²SCAN+rVV10's value.", "zero_point_term_to_add_eV": {"r²SCAN+rVV10": 0.0}}, {"quantity": "saddle's energy from the gas", "definition": "The energy of saddle 1 less that of the reactants apart. It's negative where the saddle lies below the gas's level. In RPBE, another of the path's saddles or minima gives a larger value, which is the one given.", "eV": {"r²SCAN+rVV10": 0.26, "HSE06-D3(BJ)": 0.19, "rev-vdW-DF2": 0.24, "RPBE": 2.26, "ωB97M-V on a cluster": 0.24}, "agreement": "The slab's 3 methods with dispersion agree on the sign, and span 0.07 eV, or 27% of r²SCAN+rVV10's value. RPBE, without dispersion, has the same sign as r²SCAN+rVV10."}, {"quantity": "reverse barrier", "definition": "The energy of saddle 1 less that of the path's end. It's the largest such rise on the way back from the path's end. In RPBE, another of the path's saddles or minima gives a larger value, which is the one given.", "eV": {"r²SCAN+rVV10": 0.41, "HSE06-D3(BJ)": 0.5, "rev-vdW-DF2": 0.38, "RPBE": 0.33, "ωB97M-V on a cluster": 0.64}, "agreement": "The slab's 3 methods with dispersion span 0.12 eV, or 29% of r²SCAN+rVV10's value.", "zero_point_term_to_add_eV": {"r²SCAN+rVV10": -0.02}}, {"quantity": "largest rise", "definition": "Each method's own largest rise from one state to a later one, between the reactants and the products, among the states that it calculated. In r²SCAN+rVV10 it's from the adsorbed complex to the products apart.", "eV": {"r²SCAN+rVV10": 1.13, "HSE06-D3(BJ)": 1.17, "rev-vdW-DF2": 1.1, "RPBE": 2.26, "ωB97M-V on a cluster": 1.05}, "agreement": "The slab's 3 methods with dispersion span 0.07 eV, or 6% of r²SCAN+rVV10's value."}, {"quantity": "adsorption energy", "definition": "The energy of the adsorbed complex less that of the reactants apart. It's negative where the gas binds, before it reacts. Only places near the reacting sites were searched.", "eV": {"r²SCAN+rVV10": -0.67, "HSE06-D3(BJ)": -0.77, "rev-vdW-DF2": -0.66, "RPBE": 0.45, "ωB97M-V on a cluster": -0.73}, "agreement": "The slab's 3 methods with dispersion agree on the sign, and span 0.11 eV, or 16% of r²SCAN+rVV10's value. RPBE, without dispersion, has the opposite sign to r²SCAN+rVV10."}, {"quantity": "reaction energy", "definition": "The energy of the products apart less that of the reactants apart. It's negative where the step releases energy. The surface after was relaxed from this path's end, and may not be in its lowest form.", "eV": {"r²SCAN+rVV10": 0.47, "HSE06-D3(BJ)": 0.4, "rev-vdW-DF2": 0.44, "RPBE": 0.74, "ωB97M-V on a cluster": 0.32}, "agreement": "The slab's 3 methods with dispersion agree on the sign, and span 0.07 eV, or 15% of r²SCAN+rVV10's value. RPBE, without dispersion, has the same sign as r²SCAN+rVV10."}, {"quantity": "reaction energy before anything leaves", "definition": "The energy of the path's end less that of the reactants apart.", "eV": {"r²SCAN+rVV10": -0.15, "HSE06-D3(BJ)": -0.31, "rev-vdW-DF2": -0.14, "RPBE": 1.93, "ωB97M-V on a cluster": -0.4}, "agreement": "The slab's 3 methods with dispersion agree on the sign, and span 0.17 eV, or 113% of r²SCAN+rVV10's value. RPBE, without dispersion, has the opposite sign to r²SCAN+rVV10."}, {"quantity": "desorption energy of what leaves", "definition": "The energy of the products apart less that of the path's end. It includes the surface's relaxation afterwards, and no barrier to it was searched for.", "eV": {"r²SCAN+rVV10": 0.62, "HSE06-D3(BJ)": 0.7, "rev-vdW-DF2": 0.58, "RPBE": -1.19, "ωB97M-V on a cluster": 0.72}, "agreement": "The slab's 3 methods with dispersion agree on the sign, and span 0.12 eV, or 19% of r²SCAN+rVV10's value. RPBE, without dispersion, has the opposite sign to r²SCAN+rVV10."}], "rate_constants": {"about": "log₁₀ of rates in s⁻¹ over one saddle at one site, by harmonic transition-state theory. Each takes its method's energies, and r²SCAN+rVV10's quantum vibrations of the atoms that the zero-point terms cover, with those under 50 cm⁻¹ raised to that. The spread is that of the methods with dispersion. It isn't the whole error, since tunnelling, other paths, anharmonic motion and the other atoms' entropy are left out. None is given where a barrier is too low for the theory, or from a molecule that the method binds by under 3kT. They haven't been checked against measurements, and aren't rates of growth or etching.", "tables": [{"of": "From the adsorbed complex over saddle 1. The molecule can desorb instead, so this doesn't rank gases by how readily they react. In RPBE another saddle or minimum gives a larger rise, so there the step is probably slower. The products lie above this saddle, so the whole step can be far slower.", "rates": [{"celsius": 100, "log10_per_second": {"r²SCAN+rVV10": -0.3, "HSE06-D3(BJ)": -0.8, "rev-vdW-DF2": 0.0, "RPBE": null, "ωB97M-V on a cluster": -0.8}, "spread_in_decades": 0.8}, {"celsius": 200, "log10_per_second": {"r²SCAN+rVV10": 2.3, "HSE06-D3(BJ)": 2.0, "rev-vdW-DF2": 2.6, "RPBE": null, "ωB97M-V on a cluster": 1.9}, "spread_in_decades": 0.7}, {"celsius": 300, "log10_per_second": {"r²SCAN+rVV10": 4.1, "HSE06-D3(BJ)": 3.8, "rev-vdW-DF2": 4.3, "RPBE": null, "ωB97M-V on a cluster": 3.7}, "spread_in_decades": 0.6}, {"celsius": 400, "log10_per_second": {"r²SCAN+rVV10": 5.3, "HSE06-D3(BJ)": 5.0, "rev-vdW-DF2": 5.5, "RPBE": null, "ωB97M-V on a cluster": 5.0}, "spread_in_decades": 0.5}]}, {"of": "Backwards from the path's end over saddle 1. The molecule can desorb instead, so this doesn't rank gases by how readily they react. In RPBE another saddle or minimum gives a larger rise, so there the step is probably slower.", "rates": [{"celsius": 100, "log10_per_second": {"r²SCAN+rVV10": 7.8, "HSE06-D3(BJ)": 6.6, "rev-vdW-DF2": 8.2, "RPBE": null, "ωB97M-V on a cluster": 4.7}, "spread_in_decades": 3.5}, {"celsius": 200, "log10_per_second": {"r²SCAN+rVV10": 9.0, "HSE06-D3(BJ)": 8.0, "rev-vdW-DF2": 9.3, "RPBE": null, "ωB97M-V on a cluster": 6.5}, "spread_in_decades": 2.8}, {"celsius": 300, "log10_per_second": {"r²SCAN+rVV10": 9.8, "HSE06-D3(BJ)": 9.0, "rev-vdW-DF2": 10.0, "RPBE": null, "ωB97M-V on a cluster": 7.7}, "spread_in_decades": 2.3}, {"celsius": 400, "log10_per_second": {"r²SCAN+rVV10": 10.3, "HSE06-D3(BJ)": 9.6, "rev-vdW-DF2": 10.5, "RPBE": null, "ωB97M-V on a cluster": 8.6}, "spread_in_decades": 1.9}]}]}, "notes": ["A separate search over sites and conformers found no product of this equation alone that lies more than 0.05 eV below this path's.", "HSE06-D3(BJ)'s exact exchange is on VASP's coarser grid (PRECFOCK = Fast). "], "states": {"about": "All of these are r²SCAN+rVV10's, unless a key names another method. An atom's number is its place in the cell, and a bonded neighbour is any atom within about 1.3 times the sum of the covalent radii, which at a saddle can be a mere contact. Energies count from the surface before the step, with any arriving gas far away. An imaginary wavenumber is from DFT's curvature along a direction that the optimiser's model gave, so its size is roughly a lower limit. Stiff vibrations are the harmonic ones above 1300 cm⁻¹, of the atoms around the reacting bonds alone. A slab's gap and edges are those of the whole thin slab at its k-points, surface states and underside included, so they aren't the material's own. Those points omit Γ, so they can overstate even the slab's gap, and serve only to compare states. Where a molecule has no bound empty level, its LUMO is a state of its box. The dipole is the whole cell's, and is positive where its positive end is on top. Bader's charges are left out where their basins were doubtful, and on a slab with covalent bonds between like atoms, where their signs can mislead. Hirshfeld's are on another scale, and are usually several times smaller. ", "in_order": [{"state": "the surface before the step", "is": "a minimum", "lengths_Å": {"Si55–H79": 1.49}, "stiff_vibrations_per_cm": [2152, 2159], "bonded_neighbours_Å": {"Si55": "H79 1.49, Si47 2.35, Si42 2.36, Si54 2.41", "H79": "Si55 1.49"}, "hirshfeld_charges_e": {"Si55": 0.07, "H79": -0.07}, "gap_eV": {"r²SCAN+rVV10": 1.69, "HSE06-D3(BJ)": 2.12}, "band_edges_from_the_vacuum_eV": {"r²SCAN+rVV10": {"highest_filled": -5.26, "lowest_empty": -3.56}, "HSE06-D3(BJ)": {"highest_filled": -5.5, "lowest_empty": -3.38}}, "dipole_e_Å": 0.04}, {"state": "the arriving gas", "is": "a molecule of TiC₈H₂₄N₄", "lengths_Å": {"Ti81–N92": 1.91}, "bonded_neighbours_Å": {"Ti81": "N110 1.91, N83 1.91, N92 1.91, N101 1.91", "N92": "C91 1.44, C93 1.45, Ti81 1.91"}, "hirshfeld_charges_e": {"N92": -0.27}, "homo_lumo_gap_eV": {"r²SCAN+rVV10": 3.45, "HSE06-D3(BJ)": 4.54}}, {"state": "the adsorbed complex", "is": "a minimum off the path, the lowest that was found with the gas whole, which may lie at another site", "energy_eV": -0.67, "lengths_Å": {"Ti81–N92": 1.91, "N92–H79": 2.54, "Ti81–H79": 3.23}, "bonded_neighbours_Å": {"H79": "Si55 1.49", "Ti81": "N101 1.91, N83 1.91, N92 1.91, N110 1.93", "N92": "C91 1.44, C93 1.45, Ti81 1.91"}, "hirshfeld_charges_e": {"H79": -0.06, "N92": -0.26}, "gap_eV": {"r²SCAN+rVV10": 1.42, "HSE06-D3(BJ)": 2.12}, "dipole_e_Å": 0.19}, {"state": "the path's start", "is": "a minimum", "energy_eV": -0.59, "lengths_Å": {"Si55–N92": 3.96, "Ti81–H79": 3.25, "Si55–H79": 1.49, "Ti81–N92": 1.92}}, {"state": "saddle 1", "is": "a saddle", "energy_eV": 0.26, "lengths_Å": {"Si55–N92": 2.48, "Ti81–H79": 2.17, "Si55–H79": 1.51, "Ti81–N92": 2.05}, "angles_deg": {"H79–Si55–N92": 67, "Ti81–N92–Si55": 92, "Si55–H79–Ti81": 124, "N92–Ti81–H79": 67}, "bonded_neighbours_Å": {"Si55": "H79 1.51, Si42 2.40, Si54 2.41, Si47 2.43", "H79": "Si55 1.51", "Ti81": "N83 1.91, N110 1.92, N101 1.93, N92 2.05, C93 2.65", "N92": "C91 1.46, C93 1.46, Ti81 2.05"}, "hirshfeld_charges_e": {"Si55": 0.1, "H79": -0.1, "N92": -0.23}, "gap_eV": {"r²SCAN+rVV10": 1.55, "HSE06-D3(BJ)": 2.0}, "dipole_e_Å": 0.54}, {"state": "intermediate 1", "is": "a minimum", "energy_eV": -0.09, "lengths_Å": {"Si55–N92": 1.87, "Ti81–H79": 1.99, "Si55–H79": 1.71, "Ti81–N92": 2.18}}, {"state": "saddle 2", "is": "a saddle", "energy_eV": 0.11, "lengths_Å": {"Si55–N92": 1.82, "Ti81–H79": 1.87, "Si55–H79": 2.01, "Ti81–N92": 2.38}, "angles_deg": {"H79–Si55–N92": 75, "Ti81–N92–Si55": 101, "Si55–H79–Ti81": 115, "N92–Ti81–H79": 65}, "bonded_neighbours_Å": {"Si55": "N92 1.82, Si47 2.38, Si54 2.39, Si42 2.48", "H79": "Ti81 1.87", "Ti81": "H79 1.87, N110 1.89, N83 1.93, N101 1.94, N92 2.38", "N92": "C93 1.47, C91 1.48, Si55 1.82, Ti81 2.38"}, "hirshfeld_charges_e": {"Si55": 0.13, "H79": -0.18, "N92": -0.18}, "gap_eV": {"r²SCAN+rVV10": 1.48, "HSE06-D3(BJ)": 2.05}, "dipole_e_Å": 0.53}, {"state": "the path's end", "is": "a minimum", "energy_eV": -0.15, "lengths_Å": {"Si55–N92": 1.78, "Ti81–H79": 1.77, "Si55–H79": 2.75, "Ti81–N92": 2.83}, "bonded_neighbours_Å": {"Si55": "N92 1.78, Si47 2.36, Si42 2.39, Si54 2.40", "H79": "Ti81 1.77", "Ti81": "H79 1.77, N101 1.90, N110 1.92, N83 1.93", "N92": "C93 1.47, C91 1.47, Si55 1.78"}, "hirshfeld_charges_e": {"Si55": 0.15, "H79": -0.21, "N92": -0.17}, "gap_eV": {"r²SCAN+rVV10": 1.63, "HSE06-D3(BJ)": 2.1}, "dipole_e_Å": 0.49}, {"state": "the surface after the step", "is": "a minimum", "lengths_Å": {"Si55–N92": 1.73}, "bonded_neighbours_Å": {"Si55": "N92 1.73, Si47 2.36, Si42 2.38, Si54 2.41", "N92": "C93 1.45, C91 1.45, Si55 1.73"}, "hirshfeld_charges_e": {"Si55": 0.15, "N92": -0.18}, "gap_eV": {"r²SCAN+rVV10": 1.6, "HSE06-D3(BJ)": 2.05}, "band_edges_from_the_vacuum_eV": {"r²SCAN+rVV10": {"highest_filled": -4.89, "lowest_empty": -3.29}, "HSE06-D3(BJ)": {"highest_filled": -5.18, "lowest_empty": -3.13}}, "dipole_e_Å": 0.23}, {"state": "the leaving gas", "is": "a molecule of TiC₆H₁₉N₃", "lengths_Å": {"Ti81–H79": 1.75}, "stiff_vibrations_per_cm": [1603], "bonded_neighbours_Å": {"H79": "Ti81 1.75", "Ti81": "H79 1.75, N83 1.89, N110 1.89, N101 1.89"}, "hirshfeld_charges_e": {"H79": -0.29}, "homo_lumo_gap_eV": {"r²SCAN+rVV10": 3.83, "HSE06-D3(BJ)": 4.93}}]}, "structures": {"about": "Positions in Å of the reacting groups and the atoms that hold them, with the vacuum along +z. The slab is periodic in its plane, so two bonded atoms may be printed a cell apart. The minima and saddles are r²SCAN+rVV10's.", "the path's start": "Si42 6.87 9.44 13.73; Si47 9.59 12.15 13.73; Si54 10.37 8.66 14.94; Si55 8.67 10.36 14.95; H79 8.34 10.74 16.35; Ti81 8.92 11.33 19.49; C82 10.75 9.30 20.25; N83 10.63 10.52 19.49; C84 11.86 10.89 18.82; H85 11.05 8.45 19.62; H86 11.48 9.38 21.07; H87 9.78 9.03 20.71; H88 12.68 11.04 19.54; H89 11.72 11.81 18.25; H90 12.18 10.10 18.13; C91 7.95 8.76 18.26; N92 7.66 10.08 18.77; C93 6.24 10.36 18.79; H94 7.61 8.65 17.21; H95 9.02 8.56 18.27; H96 7.43 7.98 18.84; H97 6.04 11.35 19.22; H98 5.68 9.61 19.37; H99 5.82 10.36 17.77; C100 8.93 11.48 22.53; N101 8.40 11.91 21.26; C102 7.31 12.84 21.43; H103 9.77 10.80 22.39; H104 8.17 10.96 23.14; H105 9.29 12.33 23.13; H106 6.96 13.22 20.46; H107 6.44 12.39 21.94; H108 7.62 13.72 22.03; C109 7.94 13.36 17.42; N110 8.87 12.92 18.43; C111 9.65 14.01 18.97; H112 7.30 12.53 17.10; H113 7.29 14.18 17.79; H114 8.46 13.75 16.52; H115 10.32 13.66 19.76; H116 10.28 14.48 18.19; H117 9.02 14.81 19.39", "saddle 1": "Si42 6.87 9.48 13.86; Si47 9.57 12.06 13.69; Si54 10.41 8.66 14.98; Si55 8.70 10.34 15.17; H79 8.75 11.37 16.26; Ti81 8.94 10.90 18.38; C82 11.26 9.13 18.88; N83 10.79 10.47 18.58; C84 11.85 11.44 18.78; H85 12.09 8.85 18.21; H86 11.64 9.07 19.92; H87 10.47 8.39 18.77; H88 12.12 11.51 19.85; H89 11.55 12.43 18.43; H90 12.75 11.15 18.23; C91 7.89 8.15 17.89; N92 7.86 9.50 17.35; C93 6.56 10.14 17.50; H94 7.06 7.54 17.53; H95 8.81 7.65 17.59; H96 7.84 8.14 18.99; H97 6.66 11.24 17.59; H98 6.03 9.80 18.40; H99 5.90 9.99 16.63; C100 8.69 9.73 21.15; N101 8.20 10.63 20.13; C102 7.11 11.43 20.65; H103 9.49 9.09 20.77; H104 7.89 9.06 21.52; H105 9.07 10.27 22.03; H106 6.76 12.14 19.90; H107 6.26 10.81 20.95; H108 7.42 12.01 21.54; C109 8.15 13.69 17.27; N110 8.78 12.81 18.22; C111 9.32 13.56 19.34; H112 7.73 13.14 16.43; H113 7.33 14.27 17.74; H114 8.87 14.42 16.87; H115 9.76 12.89 20.09; H116 10.10 14.26 19.00; H117 8.54 14.15 19.83", "saddle 2": "Si42 6.96 9.51 13.79; Si47 9.60 12.15 13.81; Si54 10.42 8.58 14.94; Si55 8.84 10.35 15.17; H79 10.34 10.76 16.44; Ti81 9.82 11.53 18.06; C82 12.50 10.50 18.72; N83 11.69 11.68 18.50; C84 12.44 12.88 18.76; H85 13.49 10.60 18.26; H86 12.65 10.31 19.80; H87 12.03 9.61 18.28; H88 12.82 12.91 19.80; H89 11.83 13.77 18.60; H90 13.32 12.96 18.10; C91 7.96 9.20 17.43; N92 8.06 10.54 16.81; C93 6.74 11.19 16.80; H94 7.42 8.50 16.79; H95 8.96 8.80 17.63; H96 7.43 9.28 18.39; H97 6.77 12.11 16.22; H98 6.44 11.44 17.83; H99 5.96 10.54 16.37; C100 9.68 9.52 20.32; N101 9.13 10.67 19.65; C102 7.93 11.12 20.32; H103 10.57 9.14 19.80; H104 8.95 8.69 20.36; H105 9.97 9.74 21.36; H106 7.50 11.99 19.84; H107 7.15 10.33 20.34; H108 8.13 11.38 21.38; C109 8.58 14.06 17.04; N110 9.12 13.28 18.12; C111 9.22 14.03 19.36; H112 8.51 13.48 16.12; H113 7.57 14.43 17.28; H114 9.21 14.94 16.83; H115 9.67 13.42 20.15; H116 9.85 14.92 19.22; H117 8.23 14.37 19.70", "the path's end": "Si42 6.89 9.47 13.76; Si47 9.60 12.14 13.74; Si54 10.40 8.63 14.95; Si55 8.73 10.35 15.01; H79 10.95 10.95 16.52; Ti81 10.54 11.70 18.07; C82 13.38 11.55 19.07; N83 12.30 12.35 18.52; C84 12.74 13.72 18.34; H85 14.28 11.61 18.44; H86 13.67 11.92 20.07; H87 13.10 10.51 19.16; H88 13.19 14.11 19.26; H89 11.92 14.37 18.05; H90 13.52 13.79 17.55; C91 7.91 9.64 17.51; N92 8.25 10.80 16.67; C93 7.12 11.73 16.67; H94 7.00 9.14 17.16; H95 8.72 8.92 17.52; H96 7.73 9.98 18.54; H97 7.29 12.55 15.97; H98 6.99 12.16 17.67; H99 6.18 11.23 16.38; C100 11.01 9.08 19.10; N101 10.28 10.31 19.33; C102 9.52 10.27 20.56; H103 11.61 9.14 18.19; H104 10.33 8.22 18.99; H105 11.69 8.85 19.94; H106 8.92 11.17 20.67; H107 8.84 9.40 20.58; H108 10.18 10.18 21.44; C109 8.86 14.27 17.65; N110 9.49 13.26 18.46; C111 9.67 13.72 19.83; H112 8.78 13.95 16.61; H113 7.85 14.51 18.00; H114 9.45 15.20 17.66; H115 10.28 13.01 20.41; H116 10.19 14.69 19.85; H117 8.71 13.85 20.34"}, "run_times": ["search for the step's paths with the learned potential PET-MAD and D3(BJ) (117 atoms): 5,221 s on 16 vCPUs (AMD EPYC).", "first guesses at the step's saddles with the learned potential PET-MAD and D3(BJ) (117 atoms): 595 s on 16 vCPUs (AMD EPYC).", "searches for saddles and their ends with a learned potential, and not DFT, 2 runs (117 atoms): 12 to 373 s each on one shared H100.", "relaxations with a learned potential, and not DFT, 2 runs (88 to 117 atoms): 25 to 31 s each on one shared H100.", "checks of the proposed structures with the learned potential PET-MAD and D3(BJ), 2 runs (117 atoms): 52 to 172 s each on 8 vCPUs (AMD EPYC).", "search for the lowest product with the learned potential PET-MAD and D3(BJ) (117 atoms): 528 s on 16 vCPUs (AMD EPYC).", "single points of a molecule or a capped cluster in HSE06-D3(BJ), ωB97M-V, r²SCAN+rVV10, in a triple-zeta basis, in PySCF, 3 runs (14 to 29 atoms): 55 to 261 s each on 8 vCPUs (AMD EPYC).", "single points of a molecule or a capped cluster in HSE06-D3(BJ), ωB97M-V, r²SCAN+rVV10, in a triple-zeta basis, in PySCF (37 atoms): 572 s on 16 vCPUs (Intel Xeon).", "single points of a molecule or a capped cluster in HSE06-D3(BJ), ωB97M-V, r²SCAN+rVV10, in a triple-zeta basis, in PySCF, in which at least one calculation stopped for want of memory, 4 runs (51 atoms): 320 to 382 s each on 16 vCPUs (AMD EPYC, Intel Xeon).", "single points of a molecule or a capped cluster in HSE06-D3(BJ), ωB97M-V, r²SCAN+rVV10, in a triple-zeta basis, in PySCF, 4 runs (51 atoms): 564 to 664 s each on 32 vCPUs (AMD EPYC, Intel Xeon)."]}